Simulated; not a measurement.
{"formula": "Ru2SiB2", "space_group": "I4/mmm", "property": "electric field gradients and quadrupole couplings", "method": {"name": "r²SCAN", "program": "dft", "known_error": "In our tests on 74 crystals, 83 quadrupole couplings of various elements lay typically 10% from the measured ones, and within 25% four times in five, though small ones can be far off."}, "notes": ["The gradients are for atoms at rest. Vzz is the tensor's principal value of largest size. A coupling is the size of eQVzz/h, for the isotope's tabulated quadrupole moment Q (Stone, IAEA, INDC(NDS)-0833, 2021)."], "caution": "Some of these results are doubtful; see the notes after them.", "structure": {"cell": {"a": 2.893, "c": 12.341}, "sites": [["Ru", "4e", 0, 0, 0.383], ["Si", "2a", 0, 0, 0], ["B", "4d", 0, 0.5, 0.25]], "relaxed_in": "r²SCAN", "starting_structure": "a calculated one from the Alexandria database"}, "values": {"sites": {"Ru": {"Vzz_1e21_V_per_m2": -2.97, "asymmetry": 0.0, "isotope": "101Ru", "quadrupole_coupling_size_MHz": 33.0, "highest_NQR_line_MHz": 9.91}, "Si": {"Vzz_1e21_V_per_m2": -1.79, "asymmetry": 0.0}, "B": {"Vzz_1e21_V_per_m2": -1.21, "asymmetry": 0.0, "Vzz_axis": "along c", "isotope": "11B", "quadrupole_coupling_size_MHz": 1.19, "highest_NQR_line_MHz": 0.595}}}, "ground_state": {"method": "r²SCAN", "program": "dft", "energy_above_hull_meV_per_atom": 0, "magnetic_order": "none"}, "notes_on_the_results": {"notes": ["By Löwdin's projections, B's p orbital along the axis of Vzz holds 0.94 electrons, and the two across it 0.71 each on average. These counts move charge from anions to cations, so they compare only between sites with like neighbours, and to about 0.03 electron. In our tests such counts followed large changes of a gradient, but not always those of about 10%.", "At Ru and Si, a coarser mesh of k-points may change the gradient by up to a quarter, or by 0.04 × 10²¹ V/m² where it is small."]}, "run_times": {"this_property": ["r²SCAN single point with electric field gradients, 2 runs (5 atoms): 11 s (3,888 k-points) and 18 s (8,000 k-points) on 4 vCPUs (AMD EPYC).", "r²SCAN single point (5 atoms, 1,728 k-points): 9 s on 4 vCPUs (AMD EPYC).", "Together these used 2.5 vCPU-minutes."]}}